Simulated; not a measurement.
{"series": "Permittivity and gap: perovskite SrTiO₃ with n times 1 Ba for Sr, in the lowest arrangement found, as a (001) film clamped to the lattice of SrVO₃", "what_changes": "the share", "about": "These values are gathered from the members' own records, and the series may have further members that aren't given here. A pair of members is compared in the methods that have both. The methods disagree on it if two put it in opposite orders, each by more than any stated margin, and it's otherwise too close to tell if one is within that margin. Signs are counted likewise. A percentage is null where the mean size is within the margin. Agreement between methods doesn't show that they're right.", "quantities": [{"quantity": "1000 over the static permittivity normal to the film", "methods_and_checks": [{"for": ["n = 0"], "about": "DFT in VASP at 0 K, in small ordered cells, from structures that the learned potential PET-MAD proposed. Each functional has its own relaxations. A ferroelectric cell's permittivity is that of one frozen domain. So a dopant or strain that makes it more polar can lower it here, and yet raise it at room temperature, by bringing the Curie point nearer. No such permittivity has a check against measurements. Of the checks against measurements that bear on such cells, r²SCAN+rVV10 passed 2 and missed 3, as the members' records say. Undoped SrTiO₃ is slightly ferroelectric here in r²SCAN+rVV10 and PBEsol, but not in the LDA, so a change that undoes this can raise its permittivity. The real crystal isn't polar even when cold, because of its ions' quantum motion, which is left out here."}, {"for": ["n = 1 in 4 formula units, Sr₃BaTi₄O₁₂", "n = 3 in 4 formula units, SrBa₃Ti₄O₁₂"], "about": "DFT in VASP at 0 K, in small ordered cells, from structures that the learned potential PET-MAD proposed. Each functional has its own relaxations. A ferroelectric cell's permittivity is that of one frozen domain. So a dopant or strain that makes it more polar can lower it here, and yet raise it at room temperature, by bringing the Curie point nearer. No such permittivity has a check against measurements. Of the checks against measurements that bear on such cells, r²SCAN+rVV10 passed 2 and missed 4, as the members' records say. It missed the check of changes with doping and alloying. A doped cell is one arrangement in one shape of cell, either of which can decide the sign of a change. Undoped SrTiO₃ is slightly ferroelectric here in r²SCAN+rVV10 and PBEsol, but not in the LDA, so a change that undoes this can raise its permittivity. The real crystal isn't polar even when cold, because of its ions' quantum motion, which is left out here."}], "members": [{"member": "n = 0", "note": "By formal charges, its ions' shifts give a polarisation in µC/cm² of 15.8 in r²SCAN+rVV10, 16.8 in PBEsol and 11.5 in the LDA. Its own record lists a doubt.", "r²SCAN+rVV10": 17.9, "PBEsol": 19.4, "LDA": 10.9}, {"member": "n = 1 in 4 formula units, Sr₃BaTi₄O₁₂", "note": "By formal charges, its ions' shifts give a polarisation in µC/cm² of 25.7 in r²SCAN+rVV10, 25.9 in PBEsol and 20.5 in the LDA. Its own record lists a doubt.", "r²SCAN+rVV10": 26.3, "PBEsol": 25.7, "LDA": 22.9}, {"member": "n = 3 in 4 formula units, SrBa₃Ti₄O₁₂", "note": "By formal charges, its ions' shifts give a polarisation in µC/cm² of 40.1 in r²SCAN+rVV10, 42 in PBEsol and 37.1 in the LDA. Its own record lists a doubt.", "r²SCAN+rVV10": 54.4, "PBEsol": 51.0, "LDA": 48.0}], "agreement": {"margin": 0.5, "all methods": {"on_each_member's_sign": {"agree": 3, "disagree": 0}, "on_each_pair's_order": {"agree": 3, "disagree": 0}}, "PBEsol against r²SCAN+rVV10": {"on_each_member's_sign": {"agree": 3, "disagree": 0}, "on_each_pair's_order": {"agree": 3, "disagree": 0}, "mean_difference": -0.833, "mean_absolute_difference_as_percent_of_the_mean_size": 5.6, "mean_absolute_difference_in_changes_between_members_as_percent_of_their_mean_size": 13.4}, "LDA against r²SCAN+rVV10": {"on_each_member's_sign": {"agree": 3, "disagree": 0}, "on_each_pair's_order": {"agree": 3, "disagree": 0}, "mean_difference": -5.6, "mean_absolute_difference_as_percent_of_the_mean_size": 17.0, "mean_absolute_difference_in_changes_between_members_as_percent_of_their_mean_size": 9.9}}}, {"quantity": "1000 over the mean static permittivity", "methods_and_checks": [{"for": ["n = 0"], "about": "DFT in VASP at 0 K, in small ordered cells, from structures that the learned potential PET-MAD proposed. Each functional has its own relaxations. A ferroelectric cell's permittivity is that of one frozen domain. So a dopant or strain that makes it more polar can lower it here, and yet raise it at room temperature, by bringing the Curie point nearer. No such permittivity has a check against measurements. Of the checks against measurements that bear on such cells, r²SCAN+rVV10 passed 2 and missed 3, as the members' records say. Undoped SrTiO₃ is slightly ferroelectric here in r²SCAN+rVV10 and PBEsol, but not in the LDA, so a change that undoes this can raise its permittivity. The real crystal isn't polar even when cold, because of its ions' quantum motion, which is left out here."}, {"for": ["n = 1 in 4 formula units, Sr₃BaTi₄O₁₂", "n = 3 in 4 formula units, SrBa₃Ti₄O₁₂"], "about": "DFT in VASP at 0 K, in small ordered cells, from structures that the learned potential PET-MAD proposed. Each functional has its own relaxations. A ferroelectric cell's permittivity is that of one frozen domain. So a dopant or strain that makes it more polar can lower it here, and yet raise it at room temperature, by bringing the Curie point nearer. No such permittivity has a check against measurements. Of the checks against measurements that bear on such cells, r²SCAN+rVV10 passed 2 and missed 4, as the members' records say. It missed the check of changes with doping and alloying. A doped cell is one arrangement in one shape of cell, either of which can decide the sign of a change. Undoped SrTiO₃ is slightly ferroelectric here in r²SCAN+rVV10 and PBEsol, but not in the LDA, so a change that undoes this can raise its permittivity. The real crystal isn't polar even when cold, because of its ions' quantum motion, which is left out here."}], "members": [{"member": "n = 0", "note": "By formal charges, its ions' shifts give a polarisation in µC/cm² of 15.8 in r²SCAN+rVV10, 16.8 in PBEsol and 11.5 in the LDA. Its own record lists a doubt.", "r²SCAN+rVV10": 11.5, "PBEsol": 10.3, "LDA": 10.5}, {"member": "n = 1 in 4 formula units, Sr₃BaTi₄O₁₂", "note": "By formal charges, its ions' shifts give a polarisation in µC/cm² of 25.7 in r²SCAN+rVV10, 25.9 in PBEsol and 20.5 in the LDA. Its own record lists a doubt.", "r²SCAN+rVV10": 15.7, "PBEsol": 13.6, "LDA": 15.2}, {"member": "n = 3 in 4 formula units, SrBa₃Ti₄O₁₂", "note": "By formal charges, its ions' shifts give a polarisation in µC/cm² of 40.1 in r²SCAN+rVV10, 42 in PBEsol and 37.1 in the LDA. Its own record lists a doubt.", "r²SCAN+rVV10": 25.4, "PBEsol": 24.1, "LDA": 25.4}], "agreement": {"margin": 0.4, "all methods": {"on_each_member's_sign": {"agree": 3, "disagree": 0}, "on_each_pair's_order": {"agree": 3, "disagree": 0}}, "PBEsol against r²SCAN+rVV10": {"on_each_member's_sign": {"agree": 3, "disagree": 0}, "on_each_pair's_order": {"agree": 3, "disagree": 0}, "mean_difference": -1.53, "mean_absolute_difference_as_percent_of_the_mean_size": 8.7, "mean_absolute_difference_in_changes_between_members_as_percent_of_their_mean_size": 6.5}, "LDA against r²SCAN+rVV10": {"on_each_member's_sign": {"agree": 3, "disagree": 0}, "on_each_pair's_order": {"agree": 3, "disagree": 0}, "mean_difference": -0.5, "mean_absolute_difference_as_percent_of_the_mean_size": 2.9, "mean_absolute_difference_in_changes_between_members_as_percent_of_their_mean_size": 7.2}}}, {"quantity": "the permittivity between fields of ±1 MV/cm normal to the film", "methods_and_checks": [{"for": ["n = 0"], "about": "DFT in VASP at 0 K, in small ordered cells, from structures that the learned potential PET-MAD proposed. Each functional has its own relaxations. Of the checks against measurements that bear on such cells, r²SCAN+rVV10 passed none and missed 1, as the members' records say."}, {"for": ["n = 1 in 4 formula units, Sr₃BaTi₄O₁₂", "n = 3 in 4 formula units, SrBa₃Ti₄O₁₂"], "about": "DFT in VASP at 0 K, in small ordered cells, from structures that the learned potential PET-MAD proposed. Each functional has its own relaxations. Of the checks against measurements that bear on such cells, r²SCAN+rVV10 passed none and missed 1, as the members' records say. A doped cell is one arrangement in one shape of cell, either of which can decide the sign of a change."}], "members": [{"member": "n = 0", "note": "The field switches it in the LDA. Its own record lists a doubt.", "r²SCAN+rVV10": 61.6, "PBEsol": 54.8, "LDA": 271.0}, {"member": "n = 1 in 4 formula units, Sr₃BaTi₄O₁₂", "note": "Its own record lists a doubt.", "r²SCAN+rVV10": 38.4, "PBEsol": 39.4, "LDA": 44.8}, {"member": "n = 3 in 4 formula units, SrBa₃Ti₄O₁₂", "note": "Its own record lists a doubt.", "r²SCAN+rVV10": 18.3, "PBEsol": 19.4, "LDA": 20.7}], "agreement": {"margin": 1.6, "all methods": {"on_each_member's_sign": {"agree": 3, "disagree": 0}, "on_each_pair's_order": {"agree": 3, "disagree": 0}}, "PBEsol against r²SCAN+rVV10": {"on_each_member's_sign": {"agree": 3, "disagree": 0}, "on_each_pair's_order": {"agree": 3, "disagree": 0}, "mean_difference": -1.57, "mean_absolute_difference_as_percent_of_the_mean_size": 7.5, "mean_absolute_difference_in_changes_between_members_as_percent_of_their_mean_size": 18.2}, "LDA against r²SCAN+rVV10": {"on_each_member's_sign": {"agree": 3, "disagree": 0}, "on_each_pair's_order": {"agree": 3, "disagree": 0}, "mean_difference": 72.7, "mean_absolute_difference_as_percent_of_the_mean_size": 184.4, "mean_absolute_difference_in_changes_between_members_as_percent_of_their_mean_size": 478.1}}}, {"quantity": "the gap, in eV", "methods_and_checks": [{"for": ["n = 0"], "about": "DFT in VASP at 0 K, in small ordered cells, from structures that the learned potential PET-MAD proposed. Each functional has its own relaxations, but for the hybrids and any G₀W₀, which are on the r²SCAN+rVV10 structures. Of the checks against measurements that bear on such cells, HSE06 passed 1 and missed none, as the members' records say."}, {"for": ["n = 1 in 4 formula units, Sr₃BaTi₄O₁₂", "n = 3 in 4 formula units, SrBa₃Ti₄O₁₂"], "about": "DFT in VASP at 0 K, in small ordered cells, from structures that the learned potential PET-MAD proposed. Each functional has its own relaxations, but for the hybrids and any G₀W₀, which are on the r²SCAN+rVV10 structures. Of the checks against measurements that bear on such cells, HSE06 passed 1 and missed none, as the members' records say. A doped cell is one arrangement in one shape of cell, either of which can decide the sign of a change."}], "members": [{"member": "n = 0", "note": "Its own record lists a doubt.", "r²SCAN+rVV10": 2.56, "PBEsol": 2.19, "LDA": 2.22, "HSE06": 3.71, "dielectric-dependent hybrid": 3.67}, {"member": "n = 1 in 4 formula units, Sr₃BaTi₄O₁₂", "note": "Its own record lists a doubt.", "r²SCAN+rVV10": 2.43, "PBEsol": 2.06, "LDA": 2.09, "HSE06": 3.57, "dielectric-dependent hybrid": 3.57}, {"member": "n = 3 in 4 formula units, SrBa₃Ti₄O₁₂", "note": "Its own record lists a doubt.", "r²SCAN+rVV10": 2.33, "PBEsol": 1.91, "LDA": 1.9, "HSE06": 3.48, "dielectric-dependent hybrid": 3.53}], "agreement": {"margin": 0.02, "all methods": {"on_each_member's_sign": {"agree": 3, "disagree": 0}, "on_each_pair's_order": {"agree": 3, "disagree": 0}}, "PBEsol against r²SCAN+rVV10": {"on_each_member's_sign": {"agree": 3, "disagree": 0}, "on_each_pair's_order": {"agree": 3, "disagree": 0}, "mean_difference": -0.387, "mean_absolute_difference_as_percent_of_the_mean_size": 15.8, "mean_absolute_difference_in_changes_between_members_as_percent_of_their_mean_size": 21.7}, "LDA against r²SCAN+rVV10": {"on_each_member's_sign": {"agree": 3, "disagree": 0}, "on_each_pair's_order": {"agree": 3, "disagree": 0}, "mean_difference": -0.37, "mean_absolute_difference_as_percent_of_the_mean_size": 15.2, "mean_absolute_difference_in_changes_between_members_as_percent_of_their_mean_size": 39.1}, "HSE06 against r²SCAN+rVV10": {"on_each_member's_sign": {"agree": 3, "disagree": 0}, "on_each_pair's_order": {"agree": 3, "disagree": 0}, "mean_difference": 1.15, "mean_absolute_difference_as_percent_of_the_mean_size": 47.0, "mean_absolute_difference_in_changes_between_members_as_percent_of_their_mean_size": 4.3}, "dielectric-dependent hybrid against r²SCAN+rVV10": {"on_each_member's_sign": {"agree": 3, "disagree": 0}, "on_each_pair's_order": {"agree": 3, "disagree": 0}, "mean_difference": 1.15, "mean_absolute_difference_as_percent_of_the_mean_size": 47.1, "mean_absolute_difference_in_changes_between_members_as_percent_of_their_mean_size": 39.1}}}]}